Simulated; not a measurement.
{"material": "amorphous Si₆₈Ca₃₂ oxynitride with 60% N", "nominal_atomic_percent": {"Ca": 13.96, "N": 33.83, "O": 22.55, "Si": 29.66}, "how_its_cells_were_made": "The learned potential PET-MAD-S 1.6 cooled 6 melts of about 100 atoms (starting temperature 3800 to 4200 K) at 83 to 93 K/ps, with its pressure corrected to DFT's, to 45% of their starting temperature, and then to 300 K in a few ps. VASP, in r²SCAN+rVV10 without spin, then relaxed each glass's atoms and volume at 0 K. Springs kept the hot anions from pairing. So fast a quench leaves more disorder than a real glass has, and the composition may really crystallise or unmix.", "cell": "Number 3 of 6. One cell's values scatter about the glass's.", "atoms_in_the_cell": {"Ca": 14, "N": 34, "O": 23, "Si": 30}, "structure": {"method": "A learned potential's quench, last relaxed in r²SCAN+rVV10 by our DFT code.", "cubic_cell_side_angstrom": 10.874, "positions_angstrom": {"Ca": [[7.84, 9.22, 7.53], [3.01, 1.27, 0.04], [0.33, 7.56, 5.53], [7.18, 4.76, 1.97], [8.64, 7.57, 10.6], [1.05, 7.54, 1.48], [3.07, 3.97, 2.95], [4.68, 9.43, 10.49], [5.57, 5.83, 8.43], [0.16, 2.25, 1.77], [1.4, 2.89, 5.89], [4.59, 9.52, 3.13], [8.46, 10.63, 0.32], [7.43, 1.32, 4.52]], "N": [[9.48, 10.22, 4.3], [10.49, 6.27, 10.83], [4.81, 1.51, 8.31], [10.28, 2.25, 8.35], [6.28, 3.18, 5.43], [0.64, 7.76, 8.57], [8.65, 0.54, 6.59], [4.14, 4.05, 7.39], [5.37, 5.54, 10.8], [2.35, 6.93, 6.51], [0.76, 0.62, 5.93], [8.24, 3.28, 7.5], [1.79, 5.6, 9.11], [6.31, 3.18, 9.9], [0.65, 0.22, 2.59], [2.77, 5.81, 0.97], [0.94, 10.61, 8.59], [5.41, 0.78, 0.11], [5.64, 9.8, 7.99], [5.53, 1.1, 3.08], [9.66, 4.4, 2.11], [3.57, 7.93, 8.93], [7.61, 5.53, 6.33], [7.63, 2.06, 1.29], [3.32, 10.21, 7.03], [4.42, 5.31, 5.14], [3.63, 2.68, 4.91], [9.52, 9.05, 2.02], [2.16, 1.86, 8.08], [9.11, 3.81, 10.32], [4.88, 7.92, 1.42], [9.97, 5.37, 8.16], [7.8, 1.26, 9.36], [3.46, 3.51, 10.06]], "O": [[3.17, 0.21, 3.98], [0.74, 1.44, 10.63], [5.28, 0.51, 5.61], [2.46, 1.99, 2.1], [7.68, 6.93, 8.64], [0.58, 4.04, 4.09], [0.89, 4.04, 0.32], [9.08, 7.36, 6.45], [7.5, 6.91, 1.52], [3.06, 10.32, 1.49], [9.43, 9.37, 9.33], [4.94, 7.56, 6.73], [8.82, 3.57, 4.7], [7.91, 8.13, 4.53], [5.11, 3.18, 1.41], [4.39, 7.53, 4.3], [4.88, 5.52, 2.52], [6.91, 9.34, 2.63], [6.88, 6.01, 3.98], [6.92, 9.01, 0.05], [10.35, 9.39, 6.81], [9.57, 6.02, 4.34], [0.82, 8.49, 3.54]], "Si": [[2.27, 7.08, 8.24], [9.5, 3.78, 8.59], [10.21, 4.71, 0.55], [5.04, 3.91, 10.76], [4.41, 6.33, 1.07], [0.19, 6.24, 9.24], [7.84, 2.68, 10.58], [5.27, 6.14, 3.95], [5.92, 1.66, 1.54], [2.27, 4.79, 10.55], [4.28, 8.81, 7.67], [8.61, 6.23, 7.53], [9.93, 4.49, 3.77], [10.78, 9.29, 8.43], [2.29, 0.41, 2.58], [4.7, 3.71, 5.81], [3.61, 2.83, 8.37], [8.15, 6.59, 5.04], [1.85, 0.23, 7.18], [4.4, 1.29, 4.36], [0.71, 1.4, 9.05], [8.68, 1.63, 7.86], [10.72, 9.75, 3.09], [3.83, 6.79, 5.77], [8.43, 9.12, 3.34], [10.09, 10.77, 5.87], [7.67, 3.86, 5.99], [6.55, 8.18, 1.41], [4.83, 0.2, 7.19], [6.01, 1.49, 9.54]]}}, "density": {"method": "The volume that VASP's r²SCAN+rVV10 gave after the learned potential's quench.", "known_error": "It was 4% from the measured density (root mean square) in 45 oxide glasses and dense films.", "g_per_cm3": 2.9}, "thermal_conductivity": {"method": "Calculated by the harmonic theory of Allen and Feldman, in r²SCAN+rVV10 without spin, by our plane-wave PAW DFT code. That relaxed the cell's atoms again at its volume, to 0.003 eV/Å, and found its force constants by perturbation theory, at 500 eV and Γ. They were interpolated to 4×4×4 wavevectors, with the long-ranged forces of the Born charges. A mode's diffusivity sums its couplings to the others by the heat flux, and we gave that sum's delta function a Gaussian's standard deviation of 1.5 meV, which is four spacings of the lower half of the modes. The modes have Bose–Einstein statistics, and the structure is frozen at every temperature. Anharmonicity, the long free paths of sound waves, any electrons' heat and a film's interfaces are left out.", "known_error": "It usually reads low, and it failed its check on films. For about 55 bulk oxide glasses at room temperature, it gave a median 0.8 of the measured value, and 0.65 to 1.1 for eight in ten. About a quarter of those were measured as diffusivities, which we multiplied by our own heat capacities. For 19 oxide and nitride films the median was 0.8 too, but that range was 0.5 to 1.6, and it predicted the changes between one laboratory's films no better than assuming none. In–Zn and In–Ga–Zn oxides read 0.45 to 0.75, and no oxide of Hf or Zr could be checked. Other temperatures are nearly unchecked, and the cold values can be much lower still, as Si₃N₄'s was at 100 K.", "at_300_k_w_per_m_k": 1.0, "along_x_y_and_z_at_300_k_w_per_m_k": [1.01, 0.955, 1.04], "by_temperature_w_per_m_k": {"100 K": 0.449, "150 K": 0.658, "200 K": 0.81, "250 K": 0.92, "300 K": 1.0, "400 K": 1.11, "500 K": 1.18, "600 K": 1.22}}, "dielectric_response": {"method": "Perturbation theory in r²SCAN+rVV10 by our DFT code, on a shifted 2×2×2 mesh, with the ions' part from the harmonic modes at Γ. One soft mode can dominate that part in a cell.", "known_error": "These weren't themselves checked against measurements. In 356 oxide cells both constants were a median 2% above those of a method in VASP, whose static constant erred by about 25% against measured oxides. That one was 1.6 to 1.8 times too high for five of nine films with much La or Zr, and only 0.4 to 0.6 of the four highest measured constants, those of Nb₂O₅, SrTa₂O₆, LaLuO₃ and a bismuth borate.", "electronic_dielectric_constant": 3.47, "static_dielectric_constant": 10.5, "mean_born_charges_e": {"Ca": 2.42, "N": -2.34, "O": -2.0, "Si": 3.05}}, "run_times": ["r²SCAN+rVV10 relaxation, perturbation theory with a field and Allen–Feldman sums in our DFT code (101 atoms): 371 s on 16 vCPUs (AMD EPYC)."]}